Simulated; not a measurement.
{"formula": "Ba3Y3ScSe8", "space_group": "R-3m", "property": "electric field gradients and quadrupole couplings", "method": {"name": "r²SCAN+rVV10", "program": "dft", "known_error": "In our tests on 74 crystals, 83 quadrupole couplings of various elements lay typically 10% from the measured ones, and within 25% four times in five, though small ones can be far off."}, "notes": ["The gradients are for atoms at rest. Vzz is the tensor's principal value of largest size. A coupling is the size of eQVzz/h, for the isotope's tabulated quadrupole moment Q (Stone, IAEA, INDC(NDS)-0833, 2021). A site's number counts its element's sites in the structure's order."], "caution": "Some of these results are doubtful; see the notes after them.", "structure": {"cell": {"a": 8.291, "c": 22.406}, "sites": [["Ba", "9d", 0.5, 0, 0.5], ["Y", "9e", 0.5, 0, 0], ["Sc", "3a", 0, 0, 0], ["Se", "6c", 0, 0, 0.2619], ["Se", "18h", 0.1625, 0.8375, 0.0689]], "relaxed_in": "r²SCAN+rVV10", "starting_structure": "a calculated one from the Alexandria database"}, "values": {"sites": {"Ba": {"Vzz_1e21_V_per_m2": -8.52, "asymmetry": 0.23, "isotope": "137Ba", "quadrupole_coupling_size_MHz": 48.6, "highest_NQR_line_MHz": 24.5}, "Y": {"Vzz_1e21_V_per_m2": -1.11, "asymmetry": 0.75}, "Sc": {"Vzz_1e21_V_per_m2": 0.06, "asymmetry": 0.0, "Vzz_axis": "along c", "isotope": "45Sc", "quadrupole_coupling_size_MHz": 0.328, "highest_NQR_line_MHz": 0.07}, "Se1": {"Vzz_1e21_V_per_m2": 0.63, "asymmetry": 0.0}, "Se2": {"Vzz_1e21_V_per_m2": 2.38, "asymmetry": 0.04}}}, "ground_state": {"method": "r²SCAN+rVV10", "program": "dft", "energy_above_hull_meV_per_atom": 47, "magnetic_order": "none"}, "notes_on_the_results": {"notes": ["At Sc, a coarser mesh of k-points changes the gradient by 35%.", "At Ba, Y, Se1 and Se2, a coarser mesh of k-points may change the gradient by up to a quarter, or by 0.04 × 10²¹ V/m² where it is small.", "The remaining notes are on the crystal's structure and ground state.", "The ground state's Fermi level lies about 0.9 eV above a gap of about 1.6 eV, with 2 electrons between them for every 15 atoms."]}, "run_times": {"this_property": ["r²SCAN+rVV10 single point with electric field gradients, 2 runs (15 atoms): 17 s (6×6×6 k-mesh) and 22 s (448 k-points) on 16 vCPUs."]}}